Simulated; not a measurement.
{"formula": "Mn5VO8", "space_group": "C2/m", "property": "dielectric response", "method": {"name": "r²SCAN+U (U = 1.7 eV on Mn and 1 eV on V) finite displacements for the vibrations and the Born charges, by forces and Berry phases, and HSE06 perturbation theory for the electronic permittivity, at 0 K, in its magnetic order", "program": "dft", "known_error": "In our tests of this method on magnetic insulators in which HSE06 gave a value, most of them with a U, the electronic permittivity was typically 5% from the measured one (12 crystals, whose mean errors reached 10%), and the static one typically 7% (15, many measured at room temperature, whose mean errors reached 21%)."}, "notes": ["Perturbation theory here doesn't take r²SCAN with spin, so the electronic permittivity is HSE06's, on the same structure.", "The indices and the reflectance, at normal incidence, hold well below the gap and above the vibrations, and the polarisability is by Clausius and Mossotti's relation. A single permittivity is a mean over directions, and the single index and the reflectance follow from the mean electronic permittivity. The principal indices are listed lowest first, and the birefringence is their spread.", "Tensors have x along a and y in the plane of a and b, and a Born tensor is that of the atom at its site's listed position, with a row for each direction of the field. An element's sites are numbered in the structure's order.", "The listed frequencies are harmonic, at Γ and transverse, with each degenerate set given once, and a negative one is imaginary. Stability away from Γ wasn't calculated.", "The remaining notes are on the crystal's structure and ground state.", "In our tests on oxides of divalent Mn or Ni, the gap in r²SCAN with a U was mostly too narrow, by up to 1.8 eV.", "r²SCAN+U can choose the wrong magnetic order, or give one to a crystal that really has none."], "caution": "Some of these results are doubtful; see the notes after them.", "structure": {"cell": {"a": 19.6, "b": 6.223, "c": 5.392, "beta": 99.6}, "sites": [["Mn", "2a", 0, 0, 0], ["Mn", "2b", 0, 0.5, 0], ["Mn", "4h", 0, 0.2482, 0.5], ["Mn", "4i", 0.367, 0, 0.2396], ["Mn", "8j", 0.1322, 0.2453, 0.2567], ["V", "4i", 0.2137, 0, 0.8043], ["O", "4i", 0.0551, 0, 0.3227], ["O", "4i", 0.1843, 0, 0.086], ["O", "4i", 0.3055, 0, 0.865], ["O", "4i", 0.4294, 0, 0.6044], ["O", "8j", 0.0571, 0.2761, 0.8953], ["O", "8j", 0.1843, 0.2239, 0.6369]], "relaxed_in": "r²SCAN+U (U = 1.7 eV on Mn and 1 eV on V)", "starting_structure": "a calculated one from the Materials Project"}, "values": {"static_permittivity": null, "electronic_permittivity": 4.65, "ionic_permittivity": null, "refractive_index": 2.16, "principal_refractive_indices": [2.136, 2.161, 2.17], "birefringence": 0.033, "reflectance_below_the_gap": 0.134, "electronic_polarisability_Å3_per_formula_unit": 21.2, "static_permittivity_tensor": null, "electronic_permittivity_tensor": [[4.61, 0, 0.05], [0, 4.71, 0], [0.05, 0, 4.63]], "born_charges_e": [{"site": "Mn1", "mean": 3.12, "tensor": [[2.25, 0, 0.69], [0, 3.85, 0], [0.48, 0, 3.25]]}, {"site": "Mn2", "mean": 2.86, "tensor": [[2.86, 0, -0.13], [0, 3.24, 0], [-0.03, 0, 2.49]]}, {"site": "Mn3", "mean": 2.44, "tensor": [[2.08, 0, -0.28], [0, 2.41, 0], [-0.31, 0, 2.82]]}, {"site": "Mn4", "mean": 2.59, "tensor": [[2.75, 0, 0.2], [0, 2.64, 0], [0.24, 0, 2.38]]}, {"site": "Mn5", "mean": 2.55, "tensor": [[2.78, 0.14, 0.09], [-0.13, 2.41, -0.21], [0.07, 0.41, 2.46]]}, {"site": "V", "mean": 3.66, "tensor": [[3.79, 0, 0.14], [0, 3.65, 0], [0.16, 0, 3.54]]}, {"site": "O1", "mean": -2.26, "tensor": [[-2.14, 0, -0.27], [0, -2.11, 0], [-0.07, 0, -2.53]]}, {"site": "O2", "mean": -1.73, "tensor": [[-1.56, 0, 1.1], [0, -1.06, 0], [1.24, 0, -2.56]]}, {"site": "O3", "mean": -2.11, "tensor": [[-3.83, 0, -0.56], [0, -1.34, 0], [-0.5, 0, -1.15]]}, {"site": "O4", "mean": -2.53, "tensor": [[-2.53, 0, -0.03], [0, -2.49, 0], [-0.17, 0, -2.59]]}, {"site": "O5", "mean": -2.23, "tensor": [[-2.31, -0.05, -0.03], [0.11, -2.44, 0.04], [0, -0.06, -1.95]]}, {"site": "O6", "mean": -1.84, "tensor": [[-1.03, 0.61, -0.35], [0.76, -2.59, 1.01], [-0.49, 0.95, -1.9]]}], "infrared_active_frequencies_cm-1": [93, 111, 133, 134, 152, 159, 160, 166, 169, 189, 190, 196, 207, 242, 245, 253, 260, 267, 269, 281, 303, 304, 309, 320, 331, 339, 367, 371, 381, 394, 399, 406, 411, 442, 466, 534, 544, 569, 760, 795, 796, 833], "permittivity_that_each_adds": null, "other_optical_frequencies_cm-1": [-149, 97, 98, 119, 138, 153, 159, 164, 172, 182, 187, 200, 204, 213, 241, 251, 256, 270, 283, 285, 305, 318, 353, 356, 362, 372, 387, 414, 416, 432, 448, 467, 498, 555, 572, 706, 793, 810, 815], "highest_polar_longitudinal_frequency_cm-1": 867}, "ground_state": {"method": "r²SCAN+U", "program": "dft", "energy_above_hull_meV_per_atom": 0, "magnetic_order": "ferrimagnetic"}, "notes_on_the_results": {"notes": ["The static permittivity is too unsure to count as a result. A vibration at Γ is imaginary, at 149i cm⁻¹, so in r²SCAN+U the crystal would distort, unless zero-point motion or heat holds it. The ions' response holds only at a minimum. Moving the atoms along the vibration at 149i cm⁻¹ would lower the space group to P-1. As calculated, the static permittivity would be 13.9 along b, and from 12.2 to 14.5 in the plane of a and c, with a mean of 13.5.", "The lowest optical vibration's kinetic energy is 97% O, and the highest one's 85% O and 15% V.", "By site, the lowest vibration's kinetic energy is 95% O5.", "Where the gap without exact exchange is narrow or closed, as it is here, HSE06's electronic permittivity can be far off.", "The structure's symmetry forbids piezoelectricity.", "For comparison, the crystal was relaxed again and calculated wholly in PBEsol, with a U of 3.9 eV on Mn and 2.4 eV on V. Its volume there is 0.4% larger. That gives a mean electronic permittivity of 5.29 and no firm static one, with the lowest vibration at 157i cm⁻¹. That relaxation, and any run in PBEsol with phonons or Berry phases, count in this record's times, but not in its values.", "The remaining notes are on the crystal's structure and ground state.", "In rougher runs, whose k-points may differ, another magnetic order has nearly the lowest one's energy, and a gap in r²SCAN+U that is about 0.6 eV narrower."]}, "run_times": {"this_property": ["r²SCAN+U finite-difference Γ-point phonons with their ground state (28 atoms, 75 k-points, spin-polarised): 45 min on 16 vCPUs (AMD EPYC).", "r²SCAN+U single point with Berry-phase polarisation, 15 runs (28 atoms, 252 k-points, spin-polarised): 5.1 to 12 min each on 16 vCPUs (AMD EPYC), summing to 1.9 h.", "r²SCAN+U single point with Berry-phase polarisation, 35 runs (28 atoms, 252 k-points, spin-polarised): 6.9 to 15 min each on 32 vCPUs (AMD EPYC), summing to 5.1 h.", "HSE06 single point (28 atoms, 32 k-points, spin-polarised): 12 min on 16 vCPUs (AMD EPYC).", "HSE06 DFPT permittivity and Born charges with their ground state (28 atoms, 32 k-points, spin-polarised): 78 min on 32 vCPUs (AMD EPYC).", "PBEsol+U single point, 2 runs (28 atoms, 36 k-points, spin-polarised): 32 s each on 4 vCPUs (AMD EPYC).", "PBEsol+U single point (28 atoms, 120 k-points, spin-polarised): 28 s on 16 vCPUs (AMD EPYC).", "PBEsol+U search for the lowest filling of the orbitals (28 atoms, 9 k-points, spin-polarised, light settings): 17 s on 4 vCPUs (AMD EPYC).", "PBEsol+U relaxation (28 atoms, 36 k-points, spin-polarised, 6 steps): 26 s on 16 vCPUs (AMD EPYC).", "PBEsol+U single point with band energies, 2 runs (28 atoms, 120 k-points, spin-polarised): 32 s (bands at 35 k-points) and 33 s (bands at 86 k-points) on 16 vCPUs (AMD EPYC).", "PBEsol+U DFPT Γ-point phonons, permittivity and Born charges with their ground state (28 atoms, 75 k-points, 144-point k-mesh for the field's response in a reduced basis, spin-polarised): 61 min on 32 vCPUs (AMD EPYC).", "Together these used 282 vCPU-hours."]}}